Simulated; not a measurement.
{"formula": "Sc3AgS", "space_group": "Pnma", "property": "electric field gradients and quadrupole couplings", "method": {"name": "r²SCAN", "program": "dft", "known_error": "In our tests on 74 crystals, 83 quadrupole couplings of various elements lay typically 10% from the measured ones, and within 25% four times in five, though small ones can be far off."}, "notes": ["The gradients are for atoms at rest. Vzz is the tensor's principal value of largest size. A coupling is the size of eQVzz/h, for the isotope's tabulated quadrupole moment Q (Stone, IAEA, INDC(NDS)-0833, 2021). A site's number counts its element's sites in the structure's order."], "caution": "Some of these results are doubtful; see the notes after them.", "values": {"sites": {"Sc1": {"Vzz_1e21_V_per_m2": -0.87, "asymmetry": 0.11, "Vzz_axis": "at 55° to its shortest bond (to S)", "isotope": "45Sc", "quadrupole_coupling_size_MHz": 4.65, "highest_NQR_line_MHz": 0.996}, "Sc2": {"Vzz_1e21_V_per_m2": 0.73, "asymmetry": 0.53, "Vzz_axis": "at 88° to its shortest bond (to S)", "isotope": "45Sc", "quadrupole_coupling_size_MHz": 3.88, "highest_NQR_line_MHz": 0.808}, "Sc3": {"Vzz_1e21_V_per_m2": -1.1, "asymmetry": 0.15, "Vzz_axis": "at 15° to its shortest bond (to S)", "isotope": "45Sc", "quadrupole_coupling_size_MHz": 5.83, "highest_NQR_line_MHz": 1.25}, "Ag": {"Vzz_1e21_V_per_m2": 8.81, "asymmetry": 0.57}, "S": {"Vzz_1e21_V_per_m2": 0.5, "asymmetry": 0.71, "isotope": "33S", "quadrupole_coupling_size_MHz": 0.834, "highest_NQR_line_MHz": 0.45}}}, "structure": {"cell": {"a": 8.381, "b": 3.574, "c": 13.711}, "sites": [["Sc", "4c", 0.0221, 0.25, 0.1093], ["Sc", "4c", 0.1623, 0.25, 0.5346], ["Sc", "4c", 0.3069, 0.25, 0.784], ["Ag", "4c", 0.4199, 0.25, 0.1841], ["S", "4c", 0.1723, 0.25, 0.9486]], "relaxed_in": "r²SCAN", "starting_structure": "a calculated one from the Alexandria database"}, "ground_state": {"method": "r²SCAN", "program": "dft", "energy_above_hull_meV_per_atom": 27, "magnetic_order": "none"}, "notes_on_the_results": {"notes": ["At Ag and S, a coarser mesh of k-points may change the gradient by up to a quarter, or by 0.04 × 10²¹ V/m² where it is small."]}, "run_times": {"this_property": ["r²SCAN single point with electric field gradients, 2 runs (20 atoms): 17 s (210 k-points) and 29 s (468 k-points) on 16 vCPUs (AMD EPYC)."]}}